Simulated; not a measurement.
{"formula": "BaNdCuO2(BO3)", "space_group": "P4bm", "property": "effective masses", "method": {"name": "r²SCAN without spin–orbit coupling or phonons, as the bare bands' conductivity masses, averaged over each edge's carriers at 300 K", "program": "Our DFT code and BoltzTraP2 26.3.1", "known_error": "We have no test on magnets, whose masses depend strongly on the functional."}, "notes": ["A carrier's mass is the harmonic mean over directions.", "The distance to the next band is the least at one k-point, among the states within 0.1 eV of the edge.", "Real 4f levels, which are left out, can lie within the gap, and then take the place of a band edge.", "The moments are held in their order, which a real crystal may have lost at 300 K. Another order, even of nearly the same energy, can halve or double a heavy mass.", "Values are capped at 50 mₑ. A heavier mass is only rough, and the interpolation's noise can make it far too light.", "The remaining notes are on the crystal's structure and ground state.", "Nd is calculated as trivalent, with its 4f electrons held in the core, so their moment and levels are left out. Its PAW file is pslibrary's, regenerated with an added f projector that was set by agreement with VASP.", "r²SCAN can choose the wrong magnetic order, or give one to a crystal that really has none."], "caution": "Some of these results are doubtful; see the notes after them.", "values": {"electron_mass_mₑ": 1.0, "electron_masses_by_direction_mₑ": {"in the ab plane": 0.67, "along c": 41}, "electron_density_of_states_mass_mₑ": 1.8, "effective_density_of_conduction_states_at_300_K_per_cm3": 6.1e+19, "conduction_bottom_at": "M", "distance_to_the_next_conduction_band_of_its_spin_eV": 3.48, "hole_mass_mₑ": 0.6, "hole_masses_by_direction_mₑ": {"in the ab plane": 0.4, "along c": "over 50"}, "hole_density_of_states_mass_mₑ": 2.4, "effective_density_of_valence_states_at_300_K_per_cm3": 9.1e+19, "valence_top_at": "X", "distance_to_the_next_valence_band_of_its_spin_eV": 0.89}, "structure": {"cell": {"a": 5.519, "c": 7.502}, "sites": [["Ba", "2a", 0, 0, 0], ["Nd", "2a", 0, 0, 0.4936], ["Cu", "2b", 0.5, 0, 0.2706], ["B", "2b", 0.5, 0, 0.7592], ["O", "2b", 0.5, 0, 0.9438], ["O", "4c", 0.1553, 0.6553, 0.6711], ["O", "4c", 0.2524, 0.7524, 0.287]], "relaxed_in": "r²SCAN", "starting_structure": "a calculated one from the Materials Project"}, "ground_state": {"method": "r²SCAN", "program": "our DFT code", "energy_above_hull_meV_per_atom": 0, "magnetic_order_without_4f_moments": "antiferromagnetic"}, "notes_on_the_results": {"notes": ["Holes, whose edge lies at X: 0.40 mₑ in the ab plane and 170 along c, with a harmonic mean of 0.60. Their density-of-states mass, with all bands and valleys, is 2.36 mₑ. At the edge's own wavevector, the next band of its spin lies 1.12 eV lower. Among the states within 0.1 eV of the edge, that vertical distance falls to about 0.89 eV.", "The gap of these bands, 0.55 eV, is well under HSE06's, 2.84, but HSE06 can overstate the gaps of such compounds, so either may be the nearer.", "The remaining notes are on the crystal's structure and ground state.", "Without a U, the gap in r²SCAN of a compound with moments on an open d shell can be several times too narrow."]}, "run_times": {"this_property": ["Our DFT code, r²SCAN single point with band energies, 6 runs (18 atoms, 245 k-points, spin-polarised): from 30 s (bands at 50 k-points) to 74 s (bands at 320 k-points) on 16 vCPUs (AMD EPYC), summing to 5.5 min.", "BoltzTraP2, band interpolation and Boltzmann transport (18 atoms, 4 bands, 754 irreducible k-points): 18 s on 4 vCPUs (AMD EPYC).", "Together these used 88 vCPU-minutes."]}}